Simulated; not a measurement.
{"formula": "Gd2PCl2", "space_group": "P-3m1", "property": "magnetic ground state among collinear orders", "method": {"name": "r²SCAN+rVV10", "program": "dft", "known_error": "On compounds whose moments are Gd's in our tests, it told rightly whether a magnet has a net moment or is an antiferromagnet in 74 of 88, and gave a net moment to 14 of the 68 antiferromagnets. Its competing phases and elements may have used any of our builds. Put on one zero, their energies agreed within 0.13 meV per atom in nine of ten, but about one magnetic run in fifty ended in another state."}, "notes": ["The moments are spins alone, and a site's is that within a sphere whose radius is about 0.4 of its atom's shortest bond.", "Without a U, r²SCAN+rVV10 can turn an insulating oxide or halide with moments into a metal."], "caution": "Some of these results are doubtful; see the notes after them.", "values": {"magnetic_order": "antiferromagnetic", "kind_of_order_is_decided_in_this_method": true, "net_moment_μB_per_formula_unit": 0.0, "site_moments_μB": {"Gd": [7.01, -7.01]}, "list_of_orders": [{"order": "the ground state's order (spins opposed in 1/3 of the Gd–Gd pairs at 3.88 Å and 2/3 at 6.55 Å)", "energy_meV_per_magnetic_atom": -13.5}, {"order": "spins opposed in all of the Gd–Gd pairs at 3.88 Å and all at 6.55 Å", "energy_meV_per_magnetic_atom": -12.7}, {"order": "spins opposed in all of the Gd–Gd pairs at 3.88 Å and none at 6.55 Å", "energy_meV_per_magnetic_atom": -12.5}, {"order": "spins opposed in 2/3 of the Gd–Gd pairs at 3.88 Å and 1/3 at 6.55 Å", "energy_meV_per_magnetic_atom": -11.2}, {"order": "parallel spins", "energy_meV_per_magnetic_atom": 0}]}, "structure": {"cell": {"a": 3.978, "c": 9.257}, "sites": [["Gd", "2d", "1/3", "2/3", 0.169], ["P", "1a", 0, 0, 0], ["Cl", "2d", "1/3", "2/3", 0.6547]], "relaxed_in": "r²SCAN+rVV10", "starting_structure": "a calculated one from the Alexandria database"}, "ground_state": {"method": "r²SCAN+rVV10", "program": "dft", "energy_above_hull_meV_per_atom": 0}, "notes_on_the_results": {"notes": ["By their coarse meshes of k-points, the list's energies can be several meV off.", "Spins are opposed in 1/3 of the Gd–Gd pairs at 3.88 Å and in 2/3 at 3.98 Å. The spins form alternating (101) layers, 3.2 Å apart.", "This is the lowest state found from 13 collinear starts. The list's distances and energies, per Gd, are from rougher runs with fewer k-points, on the structure relaxed from parallel spins. With the two compared states relaxed and with the full k-points, this state lies 11.8 meV per Gd below parallel spins. The list leaves out further states, from −7.7 up.", "r²SCAN+rVV10 can choose the wrong magnetic order in a metal."]}}